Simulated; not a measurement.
{"series": "Capture at the (+2/+1) level of Na on a cation's site, in several hosts", "what_changes": "the host", "about": "These values are gathered from the members' own records, and the series may have further members that aren't given here. A pair of members is compared in the methods that have both. The methods disagree on it if two put it in opposite orders, each by more than any stated margin, and it's otherwise too close to tell if one is within that margin. Signs are counted likewise. A percentage is null where the mean size is within the margin. Agreement between methods doesn't show that they're right.", "quantities": [{"quantity": "the level above the valence band, in eV", "methods_and_checks": ["DFT, in supercells of 120 to 224 sites, with the screened hybrid HSE06, r²SCAN with 1/ε∞ of exact exchange (DD-r²SCAN), the middle-range hybrid HISS and plain r²SCAN. Each has its own band edges and its own curves, along the line between the two charges' minima. A small v is a vacancy. HSE06's levels passed their lab check, missing 55 measured ones, mostly in Si, Ge and GaN, by 0.13 eV on average (10% of the gap), while HISS's and r²SCAN's failed it. HSE06's differences within a host missed by 0.14 eV, nearly their own mean size, its only three in oxides were about 0.4 eV too shallow, and no gate oxide or silicon nitride was checked."], "members": [{"member": "Na_Ga in β-Ga₂O₃", "note": "It lies on site 2 of Ga's 2 kinds (6 O at a mean 2.00 Å in the crystal). It's outside the gap in r²SCAN.", "HSE06": 0.55, "DD-r²SCAN": 1.3, "HISS": 1.08, "r²SCAN": -0.13}, {"member": "Na_Al in wurtzite AlN", "note": "Its own record has further notes. It's outside the gap in r²SCAN.", "HSE06": 0.08, "DD-r²SCAN": 0.65, "HISS": 0.59, "r²SCAN": -0.48}, {"member": "Na_Hf in monoclinic HfO₂", "note": "Its own record has further notes. It's outside the gap in r²SCAN. The search for starts, in HSE06 or r²SCAN, met a state well under its own lowest Na_Hf(+1), at this charge or another, in which the host had rearranged further or another defect had formed. That state wasn't taken as a start.", "HSE06": 0.42, "DD-r²SCAN": 0.85, "r²SCAN": -0.21}, {"member": "Na_Al in α-Al₂O₃", "note": "Its own record has further notes. It's outside the gap in r²SCAN.", "HSE06": 0.4, "DD-r²SCAN": 1.29, "HISS": 1.04, "r²SCAN": -0.88}]}, {"quantity": "the mean of the two charges' relaxation energies, in eV", "methods_and_checks": ["DFT, in supercells of 120 to 224 sites, with the screened hybrid HSE06, r²SCAN with 1/ε∞ of exact exchange (DD-r²SCAN), the middle-range hybrid HISS and plain r²SCAN. Each has its own band edges and its own curves, along the line between the two charges' minima. A small v is a vacancy. These missed their lab check: 20 in HSE06, mostly in GaN, were too large by 0.17 eV on average (53% of their mean), as an offset and not a factor, though changes within a host were good to 28%."], "members": [{"member": "Na_Ga in β-Ga₂O₃", "note": "It lies on site 2 of Ga's 2 kinds (6 O at a mean 2.00 Å in the crystal). r²SCAN's rests on an extended curve.", "HSE06": 1.08, "DD-r²SCAN": 1.25, "HISS": 1.31, "r²SCAN": 0.61}, {"member": "Na_Al in wurtzite AlN", "note": "Its own record has further notes. In HSE06, DD-r²SCAN and HISS Na_Al(+1) changes its electronic state on the way to the conduction band, probably as its remaining hole hops to the carrier's atom.", "HISS": 0.73, "r²SCAN": 0.34}, {"member": "Na_Hf in monoclinic HfO₂", "note": "Its own record has further notes. HSE06's, DD-r²SCAN's, HISS's and r²SCAN's rest on an extended curve.", "HSE06": 1.31, "DD-r²SCAN": 1.32}, {"member": "Na_Al in α-Al₂O₃", "note": "Its own record has further notes. HISS's rests on an extended curve.", "HSE06": 3.0, "DD-r²SCAN": 3.34}]}, {"quantity": "the classical barrier to capturing an electron, in eV, where the level is in the gap and the curves give one under 2.5", "methods_and_checks": ["DFT, in supercells of 120 to 224 sites, with the screened hybrid HSE06, r²SCAN with 1/ε∞ of exact exchange (DD-r²SCAN), the middle-range hybrid HISS and plain r²SCAN. Each has its own band edges and its own curves, along the line between the two charges' minima. A small v is a vacancy. These missed their lab check: half of 16 in HSE06 were 0.12 to 2.3 eV where the measured activation energy is under 0.09, so a high one doesn't show that the real capture is slow."], "members": [{"member": "Na_Ga in β-Ga₂O₃", "note": "It lies on site 2 of Ga's 2 kinds (6 O at a mean 2.00 Å in the crystal). HSE06's, DD-r²SCAN's and HISS's rest on an extended curve."}, {"member": "Na_Al in wurtzite AlN", "note": "Its own record has further notes. HSE06's is over 2.5. In HSE06 Na_Al(+1) changes its electronic state on the way to the conduction band, probably as its remaining hole hops to the carrier's atom."}, {"member": "Na_Hf in monoclinic HfO₂", "note": "Its own record has further notes. HSE06's is over 2.5."}, {"member": "Na_Al in α-Al₂O₃", "note": "Its own record has further notes. HSE06's is 0.5 to 0.9, by where the extension begins. DD-r²SCAN's and HISS's rest on an extended curve."}]}, {"quantity": "the classical barrier to capturing a hole, in eV, where the level is in the gap and the curves give one under 2.5", "methods_and_checks": ["DFT, in supercells of 120 to 224 sites, with the screened hybrid HSE06, r²SCAN with 1/ε∞ of exact exchange (DD-r²SCAN), the middle-range hybrid HISS and plain r²SCAN. Each has its own band edges and its own curves, along the line between the two charges' minima. A small v is a vacancy. These missed their lab check: half of 16 in HSE06 were 0.12 to 2.3 eV where the measured activation energy is under 0.09, so a high one doesn't show that the real capture is slow."], "members": [{"member": "Na_Ga in β-Ga₂O₃", "note": "It lies on site 2 of Ga's 2 kinds (6 O at a mean 2.00 Å in the crystal). DD-r²SCAN's rests on an extended curve.", "HSE06": 0.06, "DD-r²SCAN": 0.0, "HISS": 0.01}, {"member": "Na_Al in wurtzite AlN", "note": "Its own record has further notes.", "HSE06": 0.08, "DD-r²SCAN": 0.0, "HISS": 0.01}, {"member": "Na_Hf in monoclinic HfO₂", "note": "Its own record has further notes. DD-r²SCAN's and HISS's rest on an extended curve.", "DD-r²SCAN": 0.03, "HISS": 0.05}, {"member": "Na_Al in α-Al₂O₃", "note": "Its own record has further notes. HSE06's and HISS's rest on an extended curve."}]}]}